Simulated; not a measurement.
{"material": "Two layers of CaI₂, parallel", "series": ["One layer on CaI₂, parallel, on a common lattice: the upper layer changes", "CaI₂ on one layer, parallel, on a common lattice: the lower layer changes", "Bilayers of one compound, octahedral (T), with a centre of inversion: the compound changes"], "method": "Plane-wave PAW DFT in VASP, with static nuclei and a dipole correction, for a free-standing stack. It's relaxed in r²SCAN+rVV10 at 380 eV and 9×9 k-points, and again in each of rev-vdW-DF2, optB86b-vdW and LDA, on that method's own lattice. The lattice is the lone layer's. HSE06-D3(BJ) gives single points on the r²SCAN+rVV10 structures, at 350 eV and 6×6 k-points. Levels are generalised Kohn–Sham ones, on the mesh and the lines of symmetry, or for HSE06 on its mesh and at the main method's edges and valleys. Spin–orbit coupling is left out unless it's named, and starts with spin were tried in r²SCAN+rVV10. Each layer's type of structure is assumed, and it may never have been made in that form. The whole upper layer is shifted along the cell's long diagonal, and at each shift only its mean place in the plane is held. Each stacking keeps its symmetry, which in the hollows is threefold. Barriers and stresses are read from a Fourier series through those energies and slopes. Real bilayers switch by moving their walls, so the barrier gives no coercive field. The FFT grids are set by hand, so that compared runs share them, and VASP warns wherever one is under its accurate size.", "definitions": "In the eclipsed stacking the facing anions lie over each other, and the hollow ones are a third and two thirds of the cell's long diagonal from it. A stacking's letters are its planes' sites from the bottom, with capitals for the anions and a space between layers. Two layers are parallel if the sites run the same way from the first plane of each to its second. The binding energy is against the layers alone on the same lattice, per area of one interface, and a spacing is between the facing planes of atoms.", "known_errors": ["Against measurements, r²SCAN+rVV10's mean absolute error, as a share of their mean, is 16% for the steps of BN's and four dichalcogenides' parallel stacks of 2 to 6 layers (chiefly Wang et al., arXiv:2108.07659, and Cao et al., arXiv:2407.20303; 14 values, mostly too low; 18% in changes between like cases, with 13 of 16 the right way; mark met); 2.8% for a BN bilayer's steps up to 1.7 GPa (arXiv:2609.30491; 5 values, mostly too high; 13% in changes between like cases, with 10 of 10 the right way; mark met); 6% for the splittings at K between the layers of WSe₂ (2 values; 36% in changes between like cases, with 1 of 1 the right way; mark met); 7% for bilayers' shear modes (10 values, mostly too low; 29% in changes between like cases, with 4 of 4 the right way; mark met); 6% for their breathing modes (7 values, mostly too low; 48% in changes between like cases, with 5 of 5 the right way; mark met); 51% for a shear wall's width in WS₂ (Weston et al., arXiv:1911.12664, who don't define it; 1 value, too high; mark missed); 0.3% for hexagonal layers' lattice constants, against their bulk crystals' (11 values, mostly too high; 2.2% in changes between like cases, with 53 of 53 the right way; mark met); 1.6% for the distances between layers' middles, against their bulk crystals' (13 values, mostly too high; 3.4% in changes between like cases, with 67 of 67 the right way; mark met). The marks are our own, and were set beforehand.", "Barriers and binding energies weren't checked against measurements. In an early sample of these bilayers, the bridge's energy differs from the RPA's by 6% (40 cases, and 30% at worst) in r²SCAN+rVV10, and by 77% (40 cases, mostly above, and 124% at worst) in HSE06-D3(BJ). Neither the RPA nor HSE06-D3(BJ) has its own spacings, on which that energy depends steeply.", "The LDA has no long-range dispersion. Its binding energies in an early sample of bilayers differ from r²SCAN+rVV10's by 34% (144 cases, mostly below, and 50% at worst).", "In an early sample, Quantum ESPRESSO differs from VASP by 7% (47 cases, mostly below, and at worst −9.9 against +1.9 mV) in the step, and 11% (56 cases, mostly below, and 18% at worst) in the bridge's energy. Each such percentage is the sum of the differences' sizes over the sum of the values'. A later case can differ by more than the sample's worst.", "A Janus layer's own step differs between the codes through Quantum ESPRESSO's potentials, which were made for PBE. In one MoSSe layer its step is 11% under VASP's with PseudoDojo's and 5% over with SG15's, while harder potentials move VASP's by under 2%.", "Band edges and gaps weren't checked against measurements. These methods' gaps, HSE06's included, are usually under a free layer's quasiparticle gap."], "layers_from_the_bottom": [{"layer": "CaI₂", "structure": "octahedral (T)", "r²SCAN+rVV10": {"own_lattice_constant_A": 4.478, "strain_percent": 0.0, "size_of_its_own_step_V": 0.0}}], "symmetry": "The pair has a centre of inversion at every shift, so no stacking has a dipole, and it isn't a sliding ferroelectric.", "lattice_constant_A": {"r²SCAN+rVV10": 4.478, "rev-vdW-DF2": 4.46, "optB86b-vdW": 4.447, "LDA": 4.349}, "binding_energy_in_the_lower_hollow_meV_per_A2": {"r²SCAN+rVV10": 9.52, "LDA": 7.13}, "stackings": {"first hollow": {"sites": "AbC AbC", "spacing_A": {"r²SCAN+rVV10": 3.46, "rev-vdW-DF2": 3.412, "optB86b-vdW": 3.411, "LDA": 3.249}, "upward_force_left_on_the_upper_layer_eV_per_A_per_cell": {"HSE06-D3(BJ)": -0.075}, "shear_mode_of_rigid_layers_per_cm": {"r²SCAN+rVV10": 12.6, "rev-vdW-DF2": 12.9, "optB86b-vdW": 13.0, "LDA": 14.2}, "breathing_mode_of_rigid_layers_per_cm": {"r²SCAN+rVV10": 24.0, "rev-vdW-DF2": 24.6, "optB86b-vdW": 24.8, "LDA": 26.9}, "gap_eV": {"r²SCAN+rVV10": 4.239, "rev-vdW-DF2": 3.686, "rev-vdW-DF2 with spin–orbit coupling": 3.34, "optB86b-vdW": 3.704, "LDA": 3.415, "HSE06": 4.892}, "valence_and_conduction_edges_against_the_vacuum_above_eV": {"r²SCAN+rVV10": [-7.004, -2.766], "rev-vdW-DF2": [-6.776, -3.09], "rev-vdW-DF2 with spin–orbit coupling": [-6.425, -3.085], "optB86b-vdW": [-6.739, -3.034], "LDA": [-6.695, -3.28], "HSE06": [-7.357, -2.465]}, "their_places": {"r²SCAN+rVV10": ["Γ, with 50% and 50% on the layers from the bottom", "M, with 50% and 50% on the layers from the bottom"], "rev-vdW-DF2 with spin–orbit coupling": ["Γ, with 50% and 50% on the layers from the bottom", "M, with 50% and 50% on the layers from the bottom"], "HSE06": ["Γ, with 50% and 50% on the layers from the bottom", "M, with 50% and 50% on the layers from the bottom"]}}, "second hollow": {"sites": "AbC BcA", "energy_over_the_first_hollow_meV_per_cell": {"r²SCAN+rVV10": 3.21, "LDA": 6.62, "HSE06-D3(BJ)": 6.42}, "spacing_A": {"r²SCAN+rVV10": 3.5, "rev-vdW-DF2": 3.455, "optB86b-vdW": 3.449, "LDA": 3.305}, "upward_force_left_on_the_upper_layer_eV_per_A_per_cell": {"HSE06-D3(BJ)": -0.073}, "shear_mode_of_rigid_layers_per_cm": {"r²SCAN+rVV10": 11.7, "rev-vdW-DF2": 11.7, "optB86b-vdW": 12.0, "LDA": 12.4}, "breathing_mode_of_rigid_layers_per_cm": {"r²SCAN+rVV10": 23.8, "rev-vdW-DF2": 24.3, "optB86b-vdW": 24.7, "LDA": 26.2}, "gap_eV": {"r²SCAN+rVV10": 4.198, "rev-vdW-DF2": 3.648, "rev-vdW-DF2 with spin–orbit coupling": 3.301, "optB86b-vdW": 3.662, "LDA": 3.36, "HSE06": 4.851}, "valence_and_conduction_edges_against_the_vacuum_above_eV": {"r²SCAN+rVV10": [-7.001, -2.803], "rev-vdW-DF2": [-6.771, -3.124], "rev-vdW-DF2 with spin–orbit coupling": [-6.42, -3.118], "optB86b-vdW": [-6.734, -3.073], "LDA": [-6.691, -3.331], "HSE06": [-7.354, -2.502]}, "their_places": {"r²SCAN+rVV10": ["Γ, with 50% and 50% on the layers from the bottom", "M, with 50% and 50% on the layers from the bottom"], "rev-vdW-DF2 with spin–orbit coupling": ["Γ, with 50% and 50% on the layers from the bottom", "M, with 50% and 50% on the layers from the bottom"], "HSE06": ["Γ, with 50% and 50% on the layers from the bottom", "M, with 50% and 50% on the layers from the bottom"]}}, "bridge": {"sites": "midway between the hollows", "energy_over_the_first_hollow_meV_per_cell": {"r²SCAN+rVV10": 17.39, "LDA": 19.9, "HSE06-D3(BJ)": 27.91}, "spacing_A": {"r²SCAN+rVV10": 3.625, "LDA": 3.433}, "upward_force_left_on_the_upper_layer_eV_per_A_per_cell": {"HSE06-D3(BJ)": -0.071}}, "eclipsed": {"sites": "AbC CaB", "energy_over_the_first_hollow_meV_per_cell": {"r²SCAN+rVV10": 70.21, "LDA": 63.85, "HSE06-D3(BJ)": 113.33}, "spacing_A": {"r²SCAN+rVV10": 4.247, "rev-vdW-DF2": 4.163, "optB86b-vdW": 4.143, "LDA": 4.048}, "upward_force_left_on_the_upper_layer_eV_per_A_per_cell": {"HSE06-D3(BJ)": -0.056}}}, "sliding_between_the_hollows": {"methods_agree_on_the_lower_hollow": "yes", "barrier_from_the_lower_hollow_meV_per_cell": {"r²SCAN+rVV10": 17.42, "LDA": 19.99}, "barrier_from_the_lower_hollow_meV_per_A2": {"r²SCAN+rVV10": 1.003, "LDA": 1.22}, "barrier_from_the_higher_hollow_meV_per_cell": {"r²SCAN+rVV10": 14.21, "LDA": 13.37}, "largest_shear_stress_out_of_the_lower_hollow_MPa": {"r²SCAN+rVV10": 194.0, "LDA": 242.0}}, "r²SCAN+rVV10_along_the_long_diagonal": {"shift_from_the_eclipsed_stacking_A": [0.0, 1.293, 2.585, 3.232, 3.878, 4.525, 5.171, 6.464], "energy_meV_per_cell": [70.21, 47.22, 0.0, 9.91, 17.39, 11.76, 3.21, 47.45], "spacing_A": [4.247, 3.941, 3.46, 3.549, 3.625, 3.575, 3.5, 3.946]}, "r²SCAN+rVV10_structure_in_the_first_hollow": {"cell_A": [[3.8782, -2.2391, 0.0], [3.8782, 2.2391, 0.0], [0.0, 0.0, 25.0]], "fractional_positions": {"I": "0.0000 0.0000 0.2887; 0.6667 0.6667 0.4308; 0.0000 0.0000 0.5692; 0.6667 0.6667 0.7113", "Ca": "0.3333 0.3333 0.3597; 0.3333 0.3333 0.6403"}}, "run_times": ["r²SCAN+rVV10 relaxation in VASP, 6 runs (3 to 6 atoms): 81 to 341 s each on 8 vCPUs (AMD EPYC).", "r²SCAN+rVV10 relaxation in VASP, 6 runs (6 atoms): 254 to 526 s each on 16 vCPUs (AMD EPYC, Intel Xeon).", "r²SCAN+rVV10 single point and bands in VASP, 2 runs (6 atoms): 226 to 229 s each on 16 vCPUs (AMD EPYC, Intel Xeon).", "r²SCAN+rVV10 single points in VASP, 2 runs (6 atoms): 651 to 676 s each on 8 vCPUs (AMD EPYC).", "rev-vdW-DF2 relaxation in VASP, 10 runs (3 to 6 atoms): 31 to 332 s each on 8 vCPUs (AMD EPYC, Intel Xeon).", "rev-vdW-DF2 single point and bands in VASP, 2 runs (6 atoms): 114 to 153 s each on 8 vCPUs (AMD EPYC).", "rev-vdW-DF2 single point and bands with spin–orbit coupling in VASP, 2 runs (6 atoms): 318 to 495 s each on 16 vCPUs (AMD EPYC, Intel Xeon).", "rev-vdW-DF2 single points in VASP, 2 runs (6 atoms): 218 to 470 s each on 8 vCPUs (AMD EPYC).", "optB86b-vdW relaxation in VASP, 10 runs (3 to 6 atoms): 35 to 369 s each on 8 vCPUs (AMD EPYC).", "optB86b-vdW single point and bands in VASP, 2 runs (6 atoms): 100 to 151 s each on 8 vCPUs (AMD EPYC).", "optB86b-vdW single points in VASP, 2 runs (6 atoms): 263 to 395 s each on 8 vCPUs (AMD EPYC).", "LDA relaxation in VASP, 10 runs (3 to 6 atoms): 18 to 323 s each on 8 vCPUs (AMD EPYC, Intel Xeon).", "LDA single point and bands in VASP, 2 runs (6 atoms): 67 to 108 s each on 8 vCPUs (AMD EPYC, Intel Xeon).", "LDA single points in VASP, 2 runs (6 atoms): 134 to 183 s each on 8 vCPUs (AMD EPYC).", "HSE06-D3(BJ) single point in VASP, 4 runs (6 atoms): 323 to 447 s each on 32 vCPUs (AMD EPYC).", "r²SCAN+rVV10 single points with spin in VASP, 2 runs (6 atoms): 614 to 625 s each on 8 vCPUs (AMD EPYC).", "r²SCAN+rVV10 single points of the layers, together and alone, in VASP, 2 runs (6 atoms): 327 to 486 s each on 8 vCPUs (AMD EPYC, Intel Xeon)."]}